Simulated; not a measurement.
{"formula": "ZrNiSn", "space_group": "F-43m", "property": "point defect", "of": {"defect": "Zr vacancy"}, "method": {"name": "HSE06 supercell at one k-point, with the atoms held where r²SCAN left them after a search in PBEsol, and corrected for its size", "program": "VASP 6.6.1, with our DFT code for the band gap and the permittivities, our DFT code for the step to the valence-band top, and pydefect 0.10.1 for the correction", "known_error": "This sort of defect wasn't checked systematically, but donors' levels deeper than 0.1 eV were 0.3 eV from measured ones on average, and anion vacancies' 0.5 eV. Any check of this hybrid's levels against measurement, here or in the notes, used r²SCAN's step from the supercell's highest filled level to the valence-band top. None was repeated with the hybrid's own step, which is used here. That step is calculated in our DFT code, and is taken to be the same in VASP."}, "notes": ["Each charge's spin was chosen at a k-point that splits degenerate levels, and in PBEsol unless another came close there, so a higher one may be the true one.", "The remaining notes are on the crystal's structure and ground state.", "In an intermetallic compound, boride, carbide or silicide of a transition metal, the gap in r²SCAN can be too wide as well as too narrow."], "caution": "Some of these results are doubtful; see the notes after them.", "values": {"host_band_gap_eV": 0.58, "stable_charges": [0, -1, -2, -3], "transition_levels": [{"charges": "0/-1", "above_valence_band_eV": null, "below_conduction_band_eV": null}, {"charges": "-1/-2", "above_valence_band_eV": 0.54, "below_conduction_band_eV": 0.04}, {"charges": "-2/-3", "above_valence_band_eV": 0.55, "below_conduction_band_eV": 0.03}]}, "structure": {"cell": {"a": 6.114}, "sites": [["Zr", "4a", 0, 0, 0], ["Ni", "4c", 0.25, 0.25, 0.25], ["Sn", "4b", 0.5, 0.5, 0.5]], "relaxed_in": "r²SCAN", "starting_structure": "a calculated one from the Materials Project"}, "ground_state": {"method": "r²SCAN", "program": "our DFT code", "energy_above_hull_meV_per_atom": 0, "magnetic_order": "none"}, "notes_on_the_results": {"notes": ["Charges from +2 to −4 were calculated, in a supercell of 48 atoms whose images lie 10.6 Å apart. There, at one mean-value k-point, away from Γ, VASP relaxed 17 defect structures with PBEsol, and then, with r²SCAN, the best at each charge that the defect held. A relaxation stops, often at its first step in the second functional, once it is predicted to gain under 4 meV more in the first or 8 meV in the second, and that gain is counted. One that runs out of steps may have up to 50 meV left. The size correction (after Kumagai and Oba) uses a static permittivity of 25.", "VASP then ran HSE06 on six of the defect's structures and on the perfect cell, with the atoms held. Those are the states that were stable in r²SCAN or might become so, and the hybrid hasn't tested any other charge. The valence-band top is the perfect cell's highest level, moved by HSE06's own step from its k-point to the true top, and the gap of 0.6 eV is HSE06's by our DFT code. These values leave out spin–orbit coupling, which hardly changes the ground state's gap. The step from the perfect cell's highest filled level to the valence-band top is 0.27 eV, by two HSE06 runs in our DFT code on r²SCAN's structures: the perfect supercell at its one k-point, and the crystal's own cell on a k-mesh. Having only one k-point shifts that level, usually downwards through the exact exchange, and counting the step from it cancels that error.", "A carrier that is widely spread in r²SCAN isn't shown to be localised in the hybrid. In so small a cell its exchange with itself and the size correction then make its level too deep, so that isn't settled. In our tests such acceptors came out 0.15 to 0.35 eV deeper than measured.", "As the Fermi level rises through the gap, the defect's charge goes from 0 to −1, then −2, then −3. (0/−1) isn't settled, and came out 0.30 eV above the valence-band top and 0.28 eV below the conduction-band bottom. (−1/−2) lies 0.54 eV above the valence-band top and 0.04 eV below the conduction-band bottom. (−2/−3) lies 0.55 eV above the valence-band top and 0.03 eV below the conduction-band bottom. No positive state was found to be stable in the gap (though the crossing (+2/0) lies only 0.20 eV inside the valence band).", "Counting from the valence-band top, the study from r²SCAN's energies, in the same gap, has (0/−1) at 0.15 eV; (−1/−2) at 0.53 eV.", "At a charge of 0, with two unpaired electrons and 90% of the atoms' spin on four Ni, its 4 nearest Ni (at first 2.65 Å away) move about 0.05 Å inwards, and its 6 nearest Sn (at first 3.06 Å away) move by under 0.05 Å on average. At a charge of −1, with three unpaired electrons and 79% of the atoms' spin on four Ni, its 4 nearest Ni (at first 2.65 Å away) move by under 0.05 Å on average, and its 6 nearest Sn (at first 3.06 Å away) move about 0.05 Å inwards. At a charge of −2, with two unpaired electrons and 56% of the atoms' spin on two Ni, its 4 nearest Ni (at first 2.65 Å away) move about 0.05 Å outwards, and its 6 nearest Sn (at first 3.06 Å away) move about 0.05 Å inwards. At a charge of −3, with one unpaired electron and 74% of the atoms' spin on one Ni, its 4 nearest Ni (at first 2.65 Å away) move about 0.1 Å outwards, and its 6 nearest Sn (at first 3.06 Å away) move about 0.1 Å inwards.", "At a charge of −3, HSE06 leaves a force of 0.8 eV/Å, net of any in the perfect cell, on an atom, so that state might gain up to some tenths of an eV by relaxing.", "This method has missed carriers that trap themselves on low-spin Co in its oxides, so it may miss one on Ni here, and a level near a band edge may in truth be deeper. That near the conduction-band bottom, and at so high a charge, (−1/−2) and (−2/−3) may not lie in the gap at all, given the error of the correction for the cell's size.", "The charge −2 is stable by only 0.01 eV, which is within this method's error, so it may not be stable at all.", "At least one of VASP's SCFs in the hybrid diverged. Our script discards such an SCF and tries again, with gentler mixing or else by direct minimisation (ALGO = All), which the inputs here may not show. A retry can fail too, or end in an electronic state that isn't the lowest.", "The remaining notes are on the crystal's structure and ground state.", "Learned potentials relaxed some other structures of this formula and put them higher, and DFT didn't calculate them, so one may still be lower."]}, "run_times": {"this_property": ["Our DFT code, r²SCAN single point (3 atoms, 6×6×6 k-mesh): 6 s on 4 vCPUs (Intel Xeon Platinum 8259CL).", "Our DFT code, HSE06 single point with band energies (3 atoms, 7×7×7 k-mesh, bands at 2 k-points): 11 s on 16 vCPUs (AMD EPYC).", "Our DFT code, r²SCAN single point with band energies (3 atoms, 7×7×7 k-mesh, bands at 4 k-points): 3 s on 4 vCPUs (AMD EPYC 9R45).", "Our DFT code, r²SCAN DFPT Γ-point phonons, permittivity and Born charges with their ground state (3 atoms, 7×7×7 k-mesh, further k-points of its own for the field's response): 17 s on 4 vCPUs (Intel Xeon Platinum 8488C).", "pydefect, finite-size charge corrections, 25 runs: 2 to 4 s each on 4 vCPUs, summing to 58 s.", "Our DFT code, HSE06 single point of the perfect supercell for the step to the valence-band top (48 atoms, 1 k-point): 41 s on 16 vCPUs (Intel Xeon).", "Our DFT code, HSE06 single point with band edges for the step to the valence-band top (3 atoms, 392 k-points): 21 s on 16 vCPUs (Intel Xeon).", "Its runs, timed or not, include those on the perfect crystal, and the semilocal search for the defect's structures."]}}